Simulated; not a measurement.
{"formula": "HgP2", "space_group": "Pna2_1", "property": "band gap", "method": {"name": "HSE06, without phonons or spin–orbit coupling, but for the values that name the coupling", "program": "dft", "known_error": "In our tests on 150 semiconductors to which it gave 1 to 4 eV, HSE06 missed the measured gap by 0.3 eV on average, and was up to about 1 eV too narrow in ionic ones."}, "notes": ["HSE06's band edges were sought on its k-mesh, at points where the ground state's bands lie at or near their edges, and where its own levels pointed to a narrower gap. So a place that symmetry doesn't fix is usually taken from those bands, and is only rough.", "The change that spin–orbit coupling makes to the gap is from HSE06 made self-consistent with it.", "Coordinates of k are in the reciprocal axes of the conventional cell."], "values": {"band_gap_eV": 1.92, "gap_type": "indirect", "valence_top_at": "near k = (0, 0, 0.25)", "conduction_bottom_at": "near k = (0.5, 0.5, 0.47)", "least_direct_gap_eV": 2.04, "least_direct_gap_at": "near k = (0.5, 0.5, 0.47)", "band_gap_with_spin_orbit_eV": 1.93, "least_direct_gap_with_spin_orbit_eV": 2.05}, "structure": {"cell": {"a": 9.865, "b": 5.447, "c": 5.154}, "sites": [["Hg", "4a", 0.1585, 0.1096, 0], ["P", "4a", 0.0082, 0.7292, 0.1547], ["P", "4a", 0.1194, 0.4372, 0.3493]], "relaxed_in": "r²SCAN", "starting_structure": "a calculated one from the Open Quantum Materials Database"}, "ground_state": {"method": "r²SCAN", "program": "dft", "energy_above_hull_meV_per_atom": 0, "band_gap_eV": 1.45, "band_gap_with_spin_orbit_eV": 1.47, "magnetic_order": "none"}, "run_times": {"this_property": ["HSE06 single point with band energies, 2 runs (12 atoms): 77 s (18 k-points, bands at 2 k-points) and 3.6 min (64 k-points, bands at 4 k-points) on 16 vCPUs (Intel Xeon).", "HSE06+SOC single point with band energies (12 atoms, 18 k-points, bands at 2 k-points): 5.2 min on 16 vCPUs (Intel Xeon).", "Together these used 2.7 vCPU-hours."]}}